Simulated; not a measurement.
{"formula": "FeAgZn4", "space_group": "P4/mmm", "property": "optical response and colour of a metal", "method": {"name": "r²SCAN", "program": "dft", "known_error": "In our tests on 21 metals, its reflectance near 633 nm missed the measured one by 4 percentage points in the median, but by 19 to 28 in copper, TiN and AuAl₂, and in an earlier test by 38 in VN."}, "notes": ["The spectrum is that of independent particles, without local fields or spin–orbit coupling. The free electrons' damping isn't calculated, but taken as 0.1 eV. The transitions between bands are smeared by 0.1 eV, and their lifetimes, which would smooth peaks and dips, are left out.", "A reflectance is a flat surface's at normal incidence, and the colour is that of its mirror reflection in daylight. They and ε are means over polarisations. The film is free-standing and has that mean ε, and the sunlight is AM1.5G. The sphere is far smaller than the wavelength, and a value for a range is a mean over photon energy. The dip is the lowest clear local minimum from 390 to 750 nm, and its place is only rough.", "These are the figures of the magnetic order that is given, and can change much with that order. The plasma energy and colour can be far off if the moments are false.", "The lowest plasmon is taken as the first energy at which ε₁ rises through zero with an ε₂ under 2, or under 5 if that zero is sharp. The strongest peak of energy loss can lie far higher. Over 8 eV ε₁ often grazes zero, so the plasmon can be many eV wide, and another zero could have counted. Its energy hasn't been tested against measurement.", "The remaining notes are on the crystal's structure and ground state.", "r²SCAN puts the magnetic metals Cr, Fe and Co too low in energy beside many of their compounds, so one that has been made can seem unstable, most of all where that element is among its competing phases.", "r²SCAN can give a metal moments that are too large, or that the real one lacks, and can choose the wrong order."], "caution": "The crystal's structure or ground state is in some doubt; see the notes after the results.", "structure": {"cell": {"a": 2.726, "c": 11.372}, "sites": [["Fe", "1a", 0, 0, 0], ["Ag", "1d", 0.5, 0.5, 0.5], ["Zn", "2g", 0, 0, 0.3202], ["Zn", "2h", 0.5, 0.5, 0.1563]], "relaxed_in": "r²SCAN", "starting_structure": "a calculated one from the Alexandria database"}, "values": {"unscreened_plasma_energy_of_free_electrons_eV": 7.32, "least_unscreened_plasma_energy_over_polarisations_eV": 6.96, "polarisation_of_plasmon_and_onset": "none, as they are those of the mean ε", "lowest_plasmon_eV": 12.05, "interband_onset_eV": null, "reflectance_percent": {"450 nm": 64, "550 nm": 60, "633 nm": 64, "650 nm": 65}, "permittivity_at_633_nm": {"ε1": -9.1, "ε2": 20}, "dip_in_reflectance": {"wavelength_nm": 500, "reflectance_percent": 57}, "interband_ε2": {"0.5 eV": 36, "0.75 eV": 22, "1 eV": 19, "1.25 eV": 24, "1.5 eV": 25, "2 eV": 19, "3 eV": 17, "5 eV": 5.4}, "plasmonic_quality_−ε1/ε2_at_633_nm": 0.45, "colour_CIELAB": {"L*": 82, "a*": 5, "b*": -3, "C*": 5}, "sunlight_absorbed_by_an_opaque_piece_percent": 30, "daylight_through_a_10_nm_film_percent": 21, "width_of_hyperbolic_range_eV": 0.0, "absorption_of_a_small_sphere_in_water_um2_per_um3": {"400 to 700 nm": 12, "700 to 1350 nm": 4.4}, "mean_interband_ε2_from_800_to_2500_nm": 24}, "ground_state": {"method": "r²SCAN", "program": "dft", "energy_above_hull_meV_per_atom": 41, "magnetic_order": "ferromagnetic", "kind_of_order_is_decided_in_this_method": false}, "notes_on_the_results": {"notes": ["The free electrons' plasma energy is 7.32 eV (7.5 across c and 7.0 along c). With the transitions between bands, the lowest plasmon lies at 12.05 eV, where the mean ε₁ rises through zero and ε₂, with the free electrons' part, is 1.2.", "Up to 8 eV, the mean ε₂ of the transitions between bands has a local peak of 26 at 1.4 eV. It is already over 1 at 0.3 eV, the lowest energy that is looked at, so no onset is given. A clear window, in which it stays under 1 just above the plasmon, is looked for only where the plasmon lies under 5 eV.", "The absorption of a small sphere of it in water has no strong, clear peak between 0.5 and 5 eV, but rises to 96 μm² per μm³ by 5 eV. The sphere's plasmon needs ε₁ near −3.5 and a small ε₂.", "The remaining notes are on the crystal's structure and ground state.", "The magnetic order is undecided, since the lowest states are too close to rank with confidence."]}, "run_times": {"this_property": ["r²SCAN single point with independent-particle optics (6 atoms, 1,296 k-points, 324-point k-mesh for the optics, 76 bands, k·p interpolation between the k-points, spin-polarised): 2.2 min on 4 vCPUs (AMD EPYC)."]}}